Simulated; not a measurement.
{"formula": "ScGaO3", "space_group": "P6_3cm", "property": "surface energy and band edges", "of": {"face": "(1 0 -1 0)", "termination": "O, with ScGaO at 0.14 Å, O at 0.27 Å and ScGaO3 at 1.79 Å beneath it as cut"}, "method": {"name": "r²SCAN on a slab, with HSE06 for the band edges that are marked so", "program": "dft", "known_error": "In our tests on ten faces, ionisation energies were on average 0.4 eV off in HSE06 and 0.8 in r²SCAN, and up to 1.1 and 1.7 too low (MgO), and seven faces' affinities 0.3 and 0.4 eV off on average, and up to 0.9 and 1.2; the surface energy is untested."}, "notes": ["The band edges are the crystal's own, and leave out the face's states in the gap.", "The cut breaks 12.2 Sc–O (2.13 to 2.17 Å) and 6.1 Ga–O (1.92 Å) bonds per nm², for the two new faces together.", "The slab is bare and stoichiometric. A learned potential (PET-OMat) chose its cut and starting positions, from which r²SCAN relaxed it, with its middle held. A reconstruction may have been missed.", "The remaining notes are on the crystal's structure and ground state.", "The gap in r²SCAN is typically 20 to 30% too narrow, by our tests."], "values": {"surface_energy_J_per_m2": 1.36, "ionisation_energy_eV": 6.39, "electron_affinity_eV": 2.46, "ionisation_energy_hse06_eV": 7.04, "electron_affinity_hse06_eV": 2.05, "gap_at_face_eV": 3.75, "filled_surface_states_above_valence_top_eV": 0.18, "tensile_surface_stress_averaged_over_directions_N_per_m": 1.6, "outer_atoms_move_out_from_slab_middle_A": {"O": -0.01}}, "structure": {"cell": {"a": 5.719, "c": 11.507}, "sites": [["Sc", "2a", 0, 0, 0], ["Sc", "4b", "1/3", "2/3", 0.0386], ["Ga", "6c", 0.3339, 0, 0.2731], ["O", "2a", 0, 0, 0.2988], ["O", "4b", "1/3", "2/3", 0.2519], ["O", "6c", 0.306, 0, 0.106], ["O", "6c", 0.3611, 0, 0.438]], "relaxed_in": "r²SCAN", "starting_structure": "a calculated one from the Materials Project", "slab": {"atoms": 150, "thickness_A": 24.8, "surface_cell": {"a": 5.72, "b": 11.51, "gamma": 90.0}}}, "ground_state": {"method": "r²SCAN", "program": "dft", "energy_above_hull_meV_per_atom": 0, "magnetic_order": "none"}, "run_times": {"this_property": ["The learned potential PET-OMat, first guess at the structure, which DFT may not use (30 atoms): 16 s on 4 vCPUs (AMD EPYC).", "The learned potential PET-OMat, screening and relaxations of candidate slabs, 5 runs: from 8 s (at most 128 atoms) to 5.7 min (at most 200 atoms, 4 faces) on 16 vCPUs (AMD EPYC), summing to 18 min.", "r²SCAN relaxation in a fixed cell, 3 runs (4 k-points, cell with vacuum): from 94 s (120 atoms, 5 steps) to 3.0 min (180 atoms, 5 steps) on 16 vCPUs, summing to 6.3 min.", "r²SCAN relaxation in a fixed cell (90 atoms, 6 k-points, cell with vacuum, 6 steps): 2.0 min on 4 vCPUs (AMD EPYC 9R45).", "r²SCAN single point (120 atoms, 6 k-points, cell with vacuum): 5 s on one H100 GPU.", "r²SCAN single point, 3 runs: from 23 s (30 atoms, 54 k-points) to 1.8 min (90 atoms, 8 k-points, cell with vacuum) on 4 vCPUs, summing to 2.8 min.", "r²SCAN single point, 4 runs: from 12 s (30 atoms, 52 k-points) to 3.8 min (270 atoms, 4 k-points, cell with vacuum) on 16 vCPUs, summing to 8.5 min.", "r²SCAN single point with band energies, 3 runs (cell with vacuum): from 3.6 min (150 atoms, 8 k-points, bands at 18 k-points) to 13 min (270 atoms, 4 k-points, bands at 14 k-points) on 16 vCPUs (AMD EPYC), summing to 21 min.", "HSE06 single point with band energies (30 atoms, 32 k-points, bands at 1 k-point): 74 s on 16 vCPUs (AMD EPYC).", "r²SCAN single point with band energies (30 atoms, 32 k-points, bands at 1 k-point): 9 s on 4 vCPUs (AMD EPYC).", "r²SCAN single point, 5 runs (cell with vacuum): from 26 s (90 atoms, 6 k-points) to 3.0 min (270 atoms, 4 k-points) on 16 vCPUs (AMD EPYC), summing to 6.5 min.", "HSE06 single point, 3 runs (cell with vacuum): from 4.1 min (90 atoms, 6 k-points) to 6.4 min (180 atoms, 2 k-points) on 16 vCPUs (AMD EPYC), summing to 16 min.", "r²SCAN relaxation in a fixed cell, 2 runs (cell with vacuum): 70 s (150 atoms, 6 k-points, 4 steps) and 5.9 min (270 atoms, 4 k-points, 6 steps) on 16 vCPUs (AMD EPYC).", "Together these used 23 vCPU-hours and 5 s of an H100.", "These runs were for 3 cuts of its faces together."]}}